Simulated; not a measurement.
{"formula": "CaFe2Cl6", "space_group": "C2/m", "property": "relaxed structure and formation energy", "method": {"name": "r²SCAN+U+rVV10 (U = 2.5 eV on Fe)", "program": "dft", "known_error": "On oxides and halides with a U in our tests, it missed measured formation enthalpies by 0.03 eV per atom and volumes by 2% on average. Its competing phases and elements may have used any of our builds. Put on one zero, their energies agreed within 0.13 meV per atom in nine of ten, but about one magnetic run in fifty ended in another state."}, "notes": ["A learned potential took the relaxation's first steps, and DFT finished it. No distortion of lower symmetry was looked for, except any that an order of spins or orbitals brings, so the crystal may be unstable against one.", "The hull is built from a list of measured and predicted phases of these elements, in the same method. Most of those were relaxed by a learned potential and then loosely by DFT, which in a few left the potential's cell as it was.", "The energies of the metals with a U, and of O₂, F₂ and Cl₂, each have a shift that is fitted to measured formation enthalpies.", "A label such as Cl1 counts that element's sites, in the structure's order.", "The formation energy is relative to fcc Ca, Fe's fitted energy and Cl₂'s fitted energy.", "Our list of phases has no other structure of this formula, so none was compared.", "Its gap is called direct or indirect in the zone of the magnetic cell, which is twice as large as the crystal's primitive cell and folds its bands.", "In our tests on five chlorides and bromides, the gap in r²SCAN with a U was up to 1.5 eV too narrow.", "r²SCAN+U+rVV10 can choose the wrong magnetic order, or give one to a crystal that really has none.", "With a U, an order of the d orbitals can distort a crystal far more than it really does."], "caution": "Some of these results are doubtful; see the notes after them.", "structure": {"cell": {"a": 6.492, "b": 11.108, "c": 5.892, "beta": 90.05}, "sites": [["Ca", "2a", 0, 0, 0], ["Fe", "4g", 0, 0.3325, 0], ["Cl", "4i", 0.3575, 0, 0.7621], ["Cl", "8j", 0.1764, 0.1802, 0.2387]], "relaxed_in": "r²SCAN+U+rVV10 (U = 2.5 eV on Fe)", "before_relaxation": {"source": "a calculated one, made by putting other elements into a structure from the Materials Project or the Crystallography Open Database and relaxing it with the learned potential PET-OMat", "space_group": "P-31m", "cell": {"a": 6.473, "c": 6.846}, "sites": [["Ca", "1a", 0, 0, 0], ["Fe", "2c", "1/3", "2/3", 0], ["Cl", "6k", 0.3628, 0, 0.2042]]}}, "values": {"formation_energy_eV_per_atom": -1.694, "energy_above_hull_meV_per_atom": 29, "band_gap_eV": 2.83, "gap_is_direct": true, "least_direct_gap_eV": 2.83, "density_g_per_cm3": 2.85, "volume_Å3_per_atom": 23.61, "magnetic_order": "antiferromagnetic", "kind_of_order_is_decided_in_this_method": false, "net_moment_μB_per_formula_unit": 0.0, "dimensions_of_bonding": 2, "is_polar": false, "nearest_neighbours_Å": {"Fe–Cl": 2.48, "Ca–Cl": 2.7}, "neighbours": {"Ca": "6 Cl (4 at 2.70 and 2 at 2.71 Å) [CaCl₆ octahedron, angles 84 to 96°]", "Fe": "6 Cl (2 at 2.48, 2 at 2.51 and 2 at 2.53 Å) [FeCl₆ octahedron, angles 84 to 94°]", "Cl1": "2 Fe at 2.51 Å and 1 Ca at 2.71 Å", "Cl2": "2 Fe at 2.48 and 2.53 Å and 1 Ca at 2.70 Å"}, "shortest_distances_of_other_pairs_Å": {"Ca–Fe": 3.69, "Fe–Fe": 3.72}, "lowest_mixture_of_other_formulas": [{"formula": "FeCl2", "space_group": "C2/m", "share_of_atoms": 0.667, "formation_energy_eV_per_atom": -1.217, "structure_is_from": "the Materials Project"}, {"formula": "CaCl2", "space_group": "Pbca", "share_of_atoms": 0.333, "formation_energy_eV_per_atom": -2.734, "structure_is_by_analogy": true}], "energy_above_that_mixture_meV_per_atom": 29}, "notes_on_the_results": {"notes": ["The crystal's relaxation began in space group P-31m with 9 atoms in the primitive cell, and didn't keep that symmetry.", "Through its 6 Cl, Ca shares edges with 6 Fe. Through its 6 Cl, Fe shares edges with 3 Ca and 3 Fe.", "The strongest bonds, judged by their lengths, form layers, and the shortest contact between those is Cl–Cl at 3.58 Å.", "The CaCl₂ in the mixture lies 10 meV per atom below a measured form, which is in space group Pnnm (COD 1011280).", "The magnetic order is undecided, since the lowest states are too close to rank with confidence.", "The gap depends on the order: in r²SCAN+U+rVV10 and on the same k-points, another state, with a net moment of 8.0 μB per formula unit, has a gap that is 0.08 eV narrower.", "Occupations of the d shells' natural orbitals, out of 1 for each spin, with U = 2.5 eV on Fe: Fe, majority 1.00 × 5 and minority 0.99, 0.13, 0.10, 0.03, 0.02.", "The electrons with a U may settle in several states, and this is the lowest that a search found in this cell. The orbitals with a U have less symmetry than the starting structure, and the atoms were free to follow."]}, "run_times": {"relaxation_and_ground_state": ["r²SCAN+U+rVV10 single point (9 atoms, 4×4×4 k-mesh, spin-polarised): 64 s on 4 vCPUs (Intel Xeon).", "r²SCAN+U+rVV10 search for the lowest filling of the orbitals, 3 runs (12 k-points, spin-polarised, light settings): from 49 s (18 atoms) to 5.6 min (9 atoms) on 4 vCPUs (Intel Xeon), summing to 7.6 min.", "r²SCAN+U+rVV10 single point, 27 runs: from 5 s (9 atoms, 32 k-points, spin-polarised, light settings) to 2.1 min (9 atoms, 4×4×4 k-mesh, spin-polarised) on 4 vCPUs, summing to 12 min.", "r²SCAN+U+rVV10 single point, 8 runs (spin-polarised, light settings): from 6 s (18 atoms, 24 k-points) to 16 s (36 atoms, 9 k-points) on 16 vCPUs, summing to 87 s.", "r²SCAN+U+rVV10 relaxation, 5 runs (spin-polarised): from 4 s (9 atoms, 48 k-points, 2 steps) to 20 s (9 atoms, 4×4×4 k-mesh, 9 steps) on 16 vCPUs, summing to 69 s.", "r²SCAN+U+rVV10 single point with band energies, 2 runs (18 atoms, 96 k-points, spin-polarised): 8 s (bands at 10 k-points) and 19 s (bands at 49 k-points) on 16 vCPUs.", "Together these used 2.2 vCPU-hours."]}}